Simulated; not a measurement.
{"material": "amorphous AlGaO₃ on GaAs", "family": "amorphous insulators on silicon, germanium and other cubic channels", "design": {"channel": "GaAs", "host": "Al", "guest": "Ga", "share": 0.5, "nitrogen": 0}, "what": "one periodic stack of amorphous AlGaO₃ and GaAs(001), with two interfaces", "formula": "Al31Ga79As40O105", "method": "A stack is periodic, with two abrupt interfaces on GaAs(001), and has no native oxide, interlayer, hydrogen or fixed charge. Both of the channel's faces end in Ga. The insulator has just enough extra anions to take the electrons of the faces' cut bonds. The insulator was melted and quenched between the faces by the learned potential PET-MAD, with every mass set to 25 u, under restraints that keep the channel whole, its back bonds free of anions, the anions apart and the film unpolarised. Then r²SCAN relaxed it for up to about eight steps at one k-point, with the channel's inner planes held, and lined up the two sides by the potentials at their atoms. The insulator's edges are medians over 6 cells of the glass alone, which PET-MAD quenched and r²SCAN relaxed. They are from PBE0 with 1/ε∞ of exact exchange, in one snapshot of PET-MAD's zero-point and 300 K vibrations. The channel's edges are HSE06's at r²SCAN's lattice, with the valence edge raised as spin–orbit coupling raises r²SCAN's. The code is our DFT code, but for the channel's lattice and spin–orbit shift and the glass's ε∞, which are VASP's.", "check_against_measurements": {"summary": "This method failed its check, against internal photoemission from one group on 12 channels and photoemission from seven groups on silicon. Between channels, a change in the insulator's conduction edge over the channel's valence edge was 0.68 eV off (root mean square), where 0.5 was allowed and predicting no change gives 0.70. A change of insulator was 0.69 eV off for electrons, against 0.64, and 0.87 for holes, against 0.92. Without silica, both were about twice as far off as predicting no change. Against internal photoemission, the conduction edges of insulators other than silica lay 0.5 eV too low on silicon, on average, and 0.5 eV too high on germanium. Barriers for holes were 0.7 eV too high on average, and Al₂O₃'s and HfO₂'s on silicon 0.9 to 2.3 eV too high. Nine of the alloy channels weren't compared, SiGe among them. The channel's gap, which the barrier for electrons subtracts, is unchecked, as are the density, the permittivity and the bonds.", "properties": {}}, "caveats": ["The potential feels no long-range field, and it sets where the ions near the interface end up, and so the interface's dipole. Melting eight pairs again in r²SCAN moved their mean barriers by up to 0.7 eV, and the standard errors leave that out.", "A stack has a gap if r²SCAN gives it over 0.3 eV at its one k-point. The others are averaged in, and the mean is unsound if they are the majority.", "By our own rule, a cell is partly crystallised if its cations' strongest Bragg peak is over half a perfect crystal's. Glassy ones have 0.15 to 0.4 of it, and some lie between.", "The hybrid's gaps of these glasses can miss those of real films by about 2 eV either way. Silica's is 9.9 eV against a measured 8.9 (Afanas'ev and Stesmans, 2000)."], "against_photoemission": "This very pair wasn't compared. In the check's Al₂O₃ on GaAs, the insulator's conduction edge over the channel's valence edge is 0.12 eV below one group's measured value, and the barrier for holes is 1.19 eV above what follows from that group's gap of the insulator. In the check's AlLaO₃ on GaAs, the insulator's conduction edge over the channel's valence edge is 0.48 eV above one group's measured value, and the barrier for holes is 0.13 eV below what follows from that group's gap of the insulator. This design may miss by another amount.", "this_stack": {"electron_barrier_ev": 0.503, "hole_barrier_ev": 4.092, "r2scan_gap_at_one_k_point_ev": 1.398}, "mean_of_all_stacks": {"electron_barrier_ev": 0.803, "hole_barrier_ev": 3.793, "percent_with_a_gap": 90.0}, "partly_crystallised": false, "strongest_bragg_peak_of_the_cations": 0.208, "mean_atom_of_the_channel_faces": {"bonds_to_insulator_anions": 2.062, "bonds_to_insulator_cations": 0.438, "bonds_along_the_face": 0.0, "share_with_under_four_bonds": 0.0}, "largest_force_left_ev_angstrom": 0.105, "quench_ps": 14.4, "structure_from_learned_potential": {"lattice_angstrom": [[11.336, 0.0, 0.0], [0.0, 11.336, 0.0], [0.0, 0.0, 31.714]], "sites_fractional": [["Ga", 0.0107, 0.9783, 0.4435], ["Ga", 0.245, 0.2634, 0.4538], ["Ga", 0.9752, 0.5077, 0.4536], ["Ga", 0.2996, 0.7665, 0.4339], ["Ga", 0.49, 0.9937, 0.4405], ["Ga", 0.7251, 0.1982, 0.4454], ["Ga", 0.51, 0.4421, 0.4762], ["Ga", 0.7756, 0.7865, 0.4461], ["As", 0.1201, 0.3881, 0.4086], ["As", 0.3593, 0.1284, 0.404], ["As", 0.136, 0.8647, 0.3976], ["As", 0.4032, 0.6059, 0.4032], ["As", 0.6255, 0.3691, 0.411], ["As", 0.8833, 0.1146, 0.4026], ["As", 0.6283, 0.8768, 0.3998], ["As", 0.8668, 0.6277, 0.4034], ["Ga", 0.0028, 0.2551, 0.3604], ["Ga", 0.2496, 0.0016, 0.356], ["Ga", 0.9991, 0.7448, 0.3571], ["Ga", 0.2559, 0.5047, 0.3601], ["Ga", 0.4957, 0.2525, 0.3612], ["Ga", 0.7536, 0.0012, 0.3561], ["Ga", 0.5011, 0.7437, 0.3572], ["Ga", 0.7444, 0.4968, 0.3602], ["As", 0.125, 0.125, 0.3128], ["As", 0.375, 0.375, 0.3128], ["As", 0.125, 0.625, 0.3128], ["As", 0.375, 0.875, 0.3128], ["As", 0.625, 0.125, 0.3128], ["As", 0.875, 0.375, 0.3128], ["As", 0.625, 0.625, 0.3128], ["As", 0.875, 0.875, 0.3128], ["Ga", 0.0, 0.0, 0.2681], ["Ga", 0.25, 0.25, 0.2681], ["Ga", 0.0, 0.5, 0.2681], ["Ga", 0.25, 0.75, 0.2681], ["Ga", 0.5, 0.0, 0.2681], ["Ga", 0.75, 0.25, 0.2681], ["Ga", 0.5, 0.5, 0.2681], ["Ga", 0.75, 0.75, 0.2681], ["As", 0.125, 0.375, 0.2234], ["As", 0.375, 0.125, 0.2234], ["As", 0.125, 0.875, 0.2234], ["As", 0.375, 0.625, 0.2234], ["As", 0.625, 0.375, 0.2234], ["As", 0.875, 0.125, 0.2234], ["As", 0.625, 0.875, 0.2234], ["As", 0.875, 0.625, 0.2234], ["Ga", 0.0, 0.25, 0.1787], ["Ga", 0.25, 0.0, 0.1787], ["Ga", 0.0, 0.75, 0.1787], ["Ga", 0.25, 0.5, 0.1787], ["Ga", 0.5, 0.25, 0.1787], ["Ga", 0.75, 0.0, 0.1787], ["Ga", 0.5, 0.75, 0.1787], ["Ga", 0.75, 0.5, 0.1787], ["As", 0.125, 0.125, 0.134], ["As", 0.375, 0.375, 0.134], ["As", 0.125, 0.625, 0.134], ["As", 0.375, 0.875, 0.134], ["As", 0.625, 0.125, 0.134], ["As", 0.875, 0.375, 0.134], ["As", 0.625, 0.625, 0.134], ["As", 0.875, 0.875, 0.134], ["Ga", 0.998, 0.0053, 0.0892], ["Ga", 0.2519, 0.2545, 0.0849], ["Ga", 0.0069, 0.4979, 0.0876], ["Ga", 0.2482, 0.7507, 0.089], ["Ga", 0.4948, 0.0101, 0.0867], ["Ga", 0.7502, 0.2499, 0.0884], ["Ga", 0.5026, 0.4956, 0.0919], ["Ga", 0.75, 0.7528, 0.0915], ["As", 0.1469, 0.3978, 0.0379], ["As", 0.3727, 0.1322, 0.0352], ["As", 0.1228, 0.8795, 0.0458], ["As", 0.3871, 0.6254, 0.049], ["As", 0.6166, 0.3745, 0.0441], ["As", 0.8872, 0.1428, 0.0425], ["As", 0.6386, 0.8919, 0.0484], ["As", 0.8775, 0.6315, 0.0481], ["Ga", 0.0468, 0.2471, 0.9981], ["Ga", 0.2225, 0.0105, 0.9954], ["Ga", 0.9774, 0.7771, 0.0027], ["Ga", 0.303, 0.5313, 0.9873], ["Ga", 0.4826, 0.2849, 0.9897], ["Ga", 0.7746, 0.0003, 0.0024], ["Ga", 0.5204, 0.7538, 0.0112], ["Ga", 0.7325, 0.522, 0.0092], ["Al", 0.877, 0.2946, 0.5202], ["Al", 0.8051, 0.7958, 0.7715], ["Ga", 0.9018, 0.2617, 0.6061], ["O", 0.7876, 0.6973, 0.8157], ["O", 0.4064, 0.8385, 0.986], ["Ga", 0.0249, 0.8647, 0.7592], ["Al", 0.8216, 0.0628, 0.7719], ["O", 0.3902, 0.3442, 0.5725], ["O", 0.6665, 0.9916, 0.5489], ["O", 0.1252, 0.5462, 0.8117], ["O", 0.0388, 0.696, 0.9604], ["O", 0.9678, 0.3769, 0.6385], ["O", 0.6712, 0.7545, 0.5879], ["Al", 0.6192, 0.1362, 0.5216], ["Al", 0.3989, 0.3265, 0.7887], ["O", 0.2534, 0.0108, 0.6763], ["Al", 0.6616, 0.8388, 0.5396], ["Al", 0.2512, 0.4044, 0.735], ["Ga", 0.0967, 0.4575, 0.8587], ["Al", 0.145, 0.9447, 0.5283], ["Al", 0.4506, 0.7242, 0.7008], ["O", 0.1175, 0.1442, 0.885], ["O", 0.3758, 0.3477, 0.4748], ["Ga", 0.6157, 0.9726, 0.7296], ["O", 0.4013, 0.8722, 0.4646], ["O", 0.9045, 0.8024, 0.5767], ["Al", 0.7931, 0.799, 0.6162], ["O", 0.9592, 0.5691, 0.5814], ["O", 0.3293, 0.464, 0.7802], ["O", 0.7464, 0.5435, 0.7377], ["Ga", 0.0875, 0.4681, 0.596], ["O", 0.2665, 0.1278, 0.6032], ["O", 0.1482, 0.8233, 0.6202], ["Ga", 0.6322, 0.0067, 0.8394], ["Al", 0.7072, 0.7599, 0.8593], ["O", 0.3152, 0.7022, 0.8365], ["Ga", 0.0165, 0.7192, 0.6118], ["O", 0.413, 0.7107, 0.7556], ["O", 0.6328, 0.1454, 0.8713], ["Ga", 0.849, 0.6025, 0.6942], ["O", 0.3545, 0.2243, 0.8263], ["O", 0.1956, 0.5143, 0.5515], ["O", 0.3269, 0.7038, 0.6665], ["O", 0.5959, 0.5753, 0.7909], ["Ga", 0.1105, 0.9738, 0.9004], ["Ga", 0.8296, 0.9285, 0.9191], ["Al", 0.1248, 0.0714, 0.7003], ["O", 0.991, 0.5381, 0.8947], ["O", 0.9815, 0.5145, 0.7082], ["Al", 0.9772, 0.1971, 0.9025], ["O", 0.1336, 0.2179, 0.68], ["O", 0.1022, 0.028, 0.4856], ["O", 0.5468, 0.3679, 0.785], ["O", 0.6386, 0.6498, 0.9862], ["O", 0.7322, 0.439, 0.835], ["Ga", 0.9299, 0.7686, 0.5167], ["O", 0.9533, 0.0283, 0.9058], ["Al", 0.9913, 0.6913, 0.9095], ["Al", 0.6507, 0.3671, 0.5623], ["Ga", 0.72, 0.6475, 0.936], ["O", 0.1241, 0.5992, 0.6315], ["Al", 0.3676, 0.9733, 0.8786], ["O", 0.237, 0.2231, 0.5134], ["O", 0.2188, 0.9211, 0.9434], ["O", 0.162, 0.3223, 0.5994], ["Ga", 0.0514, 0.3683, 0.6895], ["O", 0.3664, 0.1259, 0.8999], ["Ga", 0.3619, 0.518, 0.5662], ["O", 0.4017, 0.8285, 0.8987], ["O", 0.1892, 0.5801, 0.7357], ["Al", 0.3925, 0.2679, 0.5234], ["O", 0.021, 0.016, 0.6608], ["Al", 0.4586, 0.7065, 0.8676], ["O", 0.824, 0.2554, 0.9085], ["Al", 0.7731, 0.5493, 0.7946], ["O", 0.7343, 0.911, 0.8688], ["Ga", 0.3937, 0.435, 0.8999], ["Ga", 0.4938, 0.2508, 0.6084], ["O", 0.4659, 0.5463, 0.8649], ["O", 0.9073, 0.3879, 0.4808], ["O", 0.5895, 0.244, 0.9523], ["O", 0.7675, 0.197, 0.5029], ["O", 0.9127, 0.4744, 0.7918], ["O", 0.8863, 0.7214, 0.652], ["Al", 0.5717, 0.4474, 0.8346], ["O", 0.0086, 0.3082, 0.9448], ["O", 0.6854, 0.5261, 0.5568], ["O", 0.2992, 0.9273, 0.5387], ["O", 0.7417, 0.539, 0.6484], ["O", 0.8121, 0.3603, 0.5694], ["Al", 0.3724, 0.7967, 0.5181], ["O", 0.1038, 0.3641, 0.7476], ["O", 0.5227, 0.7784, 0.5309], ["O", 0.275, 0.7038, 0.4877], ["Al", 0.0445, 0.5081, 0.7627], ["O", 0.5986, 0.3742, 0.6162], ["O", 0.143, 0.7817, 0.7843], ["Ga", 0.8648, 0.3342, 0.8194], ["O", 0.7576, 0.7602, 0.5053], ["Ga", 0.4222, 0.9966, 0.6672], ["Ga", 0.6788, 0.0626, 0.6036], ["Al", 0.6928, 0.1783, 0.9216], ["Ga", 0.81, 0.5215, 0.595], ["O", 0.8574, 0.1962, 0.7933], ["O", 0.2267, 0.4229, 0.6778], ["O", 0.323, 0.7004, 0.5671], ["O", 0.2378, 0.386, 0.8817], ["O", 0.7309, 0.0409, 0.9467], ["O", 0.5031, 0.3373, 0.871], ["O", 0.0693, 0.8002, 0.8805], ["Ga", 0.2744, 0.6252, 0.786], ["O", 0.7818, 0.0303, 0.717], ["Ga", 0.5646, 0.6361, 0.5627], ["O", 0.8114, 0.1505, 0.6309], ["Al", 0.4749, 0.2515, 0.7035], ["Al", 0.2981, 0.7723, 0.6152], ["O", 0.5376, 0.5934, 0.6971], ["O", 0.6673, 0.0334, 0.784], ["Ga", 0.1558, 0.649, 0.5205], ["O", 0.9111, 0.8658, 0.4672], ["Ga", 0.1434, 0.1916, 0.5595], ["O", 0.5591, 0.7827, 0.8316], ["Al", 0.5809, 0.4954, 0.6519], ["O", 0.8829, 0.9232, 0.788], ["O", 0.4814, 0.5704, 0.6093], ["O", 0.514, 0.0805, 0.6209], ["Ga", 0.1849, 0.8031, 0.8388], ["Ga", 0.8987, 0.4109, 0.9204], ["O", 0.6413, 0.2035, 0.5733], ["O", 0.3803, 0.9048, 0.6172], ["O", 0.1166, 0.1176, 0.9768], ["O", 0.6008, 0.0932, 0.4672], ["O", 0.5148, 0.0979, 0.7078], ["O", 0.4684, 0.5463, 0.5209], ["O", 0.4724, 0.0198, 0.8418], ["O", 0.8354, 0.7411, 0.9063], ["Al", 0.5511, 0.7246, 0.7812], ["O", 0.2262, 0.9531, 0.8567], ["O", 0.5674, 0.3785, 0.6992], ["Ga", 0.3839, 0.0271, 0.5759], ["O", 0.0902, 0.7991, 0.5325], ["O", 0.9151, 0.7412, 0.7382], ["O", 0.0936, 0.0311, 0.5711], ["O", 0.9838, 0.3302, 0.8615], ["O", 0.6157, 0.6855, 0.8958], ["O", 0.3907, 0.4088, 0.959], ["O", 0.9834, 0.2346, 0.555], ["O", 0.5674, 0.3247, 0.5158], ["O", 0.355, 0.2814, 0.7377], ["O", 0.0094, 0.6238, 0.4942], ["Al", 0.245, 0.261, 0.6414], ["Al", 0.479, 0.1795, 0.8628], ["Ga", 0.2119, 0.5913, 0.6786], ["O", 0.0661, 0.0137, 0.745], ["Ga", 0.2498, 0.2206, 0.8728], ["Ga", 0.1539, 0.9883, 0.6236], ["O", 0.7524, 0.938, 0.6358], ["O", 0.658, 0.8116, 0.7528], ["O", 0.3956, 0.2598, 0.6557], ["O", 0.4552, 0.1251, 0.5354], ["Al", 0.5929, 0.4867, 0.7398], ["O", 0.7894, 0.503, 0.9504], ["Al", 0.3182, 0.7923, 0.9453], ["O", 0.2979, 0.6371, 0.9435], ["O", 0.504, 0.8743, 0.6957], ["O", 0.8659, 0.8801, 0.9768], ["Ga", 0.8611, 0.0285, 0.6665]]}, "structure_after_r2scan": {"lattice_angstrom": [[11.336, 0.0, 0.0], [0.0, 11.336, 0.0], [0.0, 0.0, 31.714]], "sites_fractional": [["Ga", 0.0029, 0.9718, 0.4433], ["Ga", 0.2381, 0.2557, 0.453], ["Ga", 0.9686, 0.4978, 0.4529], ["Ga", 0.2924, 0.7611, 0.4334], ["Ga", 0.4825, 0.9872, 0.4403], ["Ga", 0.7184, 0.1905, 0.4454], ["Ga", 0.5027, 0.4332, 0.4751], ["Ga", 0.7687, 0.7794, 0.4452], ["As", 0.1172, 0.3849, 0.4085], ["As", 0.3541, 0.1241, 0.4037], ["As", 0.1309, 0.861, 0.3976], ["As", 0.4002, 0.6026, 0.4032], ["As", 0.6223, 0.3629, 0.4116], ["As", 0.8791, 0.1118, 0.4032], ["As", 0.6243, 0.8735, 0.3997], ["As", 0.8621, 0.6219, 0.4033], ["Ga", 0.0003, 0.2524, 0.3603], ["Ga", 0.2456, 0.9973, 0.3557], ["Ga", 0.9948, 0.7407, 0.357], ["Ga", 0.2533, 0.5023, 0.3598], ["Ga", 0.4928, 0.249, 0.361], ["Ga", 0.751, 0.9986, 0.3561], ["Ga", 0.4979, 0.7411, 0.357], ["Ga", 0.7406, 0.4924, 0.3598], ["As", 0.125, 0.125, 0.3128], ["As", 0.375, 0.375, 0.3128], ["As", 0.125, 0.625, 0.3128], ["As", 0.375, 0.875, 0.3128], ["As", 0.625, 0.125, 0.3128], ["As", 0.875, 0.375, 0.3128], ["As", 0.625, 0.625, 0.3128], ["As", 0.875, 0.875, 0.3128], ["Ga", 0.0, 0.0, 0.2681], ["Ga", 0.25, 0.25, 0.2681], ["Ga", 0.0, 0.5, 0.2681], ["Ga", 0.25, 0.75, 0.2681], ["Ga", 0.5, 0.0, 0.2681], ["Ga", 0.75, 0.25, 0.2681], ["Ga", 0.5, 0.5, 0.2681], ["Ga", 0.75, 0.75, 0.2681], ["As", 0.125, 0.375, 0.2234], ["As", 0.375, 0.125, 0.2234], ["As", 0.125, 0.875, 0.2234], ["As", 0.375, 0.625, 0.2234], ["As", 0.625, 0.375, 0.2234], ["As", 0.875, 0.125, 0.2234], ["As", 0.625, 0.875, 0.2234], ["As", 0.875, 0.625, 0.2234], ["Ga", 0.0, 0.25, 0.1787], ["Ga", 0.25, 0.0, 0.1787], ["Ga", 0.0, 0.75, 0.1787], ["Ga", 0.25, 0.5, 0.1787], ["Ga", 0.5, 0.25, 0.1787], ["Ga", 0.75, 0.0, 0.1787], ["Ga", 0.5, 0.75, 0.1787], ["Ga", 0.75, 0.5, 0.1787], ["As", 0.125, 0.125, 0.134], ["As", 0.375, 0.375, 0.134], ["As", 0.125, 0.625, 0.134], ["As", 0.375, 0.875, 0.134], ["As", 0.625, 0.125, 0.134], ["As", 0.875, 0.375, 0.134], ["As", 0.625, 0.625, 0.134], ["As", 0.875, 0.875, 0.134], ["Ga", 0.9976, 0.0046, 0.0888], ["Ga", 0.2516, 0.2539, 0.0844], ["Ga", 0.0064, 0.4973, 0.0876], ["Ga", 0.2467, 0.7512, 0.089], ["Ga", 0.4932, 0.0109, 0.087], ["Ga", 0.7496, 0.2495, 0.0883], ["Ga", 0.5007, 0.4965, 0.0918], ["Ga", 0.7481, 0.7541, 0.0916], ["As", 0.1429, 0.3956, 0.0365], ["As", 0.3701, 0.1287, 0.0346], ["As", 0.1176, 0.8745, 0.0445], ["As", 0.3818, 0.6236, 0.0487], ["As", 0.6122, 0.3711, 0.0441], ["As", 0.8835, 0.1397, 0.0415], ["As", 0.6345, 0.8908, 0.048], ["As", 0.8733, 0.6293, 0.0485], ["Ga", 0.041, 0.2417, 0.9975], ["Ga", 0.2177, 0.0067, 0.995], ["Ga", 0.9697, 0.7716, 0.0017], ["Ga", 0.2945, 0.5251, 0.9877], ["Ga", 0.478, 0.2817, 0.9898], ["Ga", 0.7695, 0.9967, 0.0016], ["Ga", 0.5134, 0.7536, 0.0115], ["Ga", 0.7255, 0.5215, 0.0106], ["Al", 0.8693, 0.2851, 0.52], ["Al", 0.7904, 0.787, 0.7712], ["Ga", 0.8929, 0.2484, 0.6057], ["O", 0.7727, 0.6887, 0.8152], ["O", 0.4014, 0.8366, 0.9843], ["Ga", 0.0101, 0.8561, 0.7599], ["Al", 0.8045, 0.0547, 0.7714], ["O", 0.3804, 0.3348, 0.5722], ["O", 0.656, 0.9811, 0.5485], ["O", 0.1132, 0.5352, 0.8111], ["O", 0.0267, 0.6865, 0.9594], ["O", 0.9552, 0.3648, 0.6386], ["O", 0.662, 0.7433, 0.587], ["Al", 0.6101, 0.1277, 0.5215], ["Al", 0.3866, 0.3177, 0.7887], ["O", 0.2405, 0.0008, 0.6756], ["Al", 0.6522, 0.8283, 0.5387], ["Al", 0.2387, 0.3948, 0.7347], ["Ga", 0.0856, 0.4481, 0.8587], ["Al", 0.1356, 0.9354, 0.5277], ["Al", 0.438, 0.7153, 0.7006], ["O", 0.1082, 0.1382, 0.8849], ["O", 0.3682, 0.3397, 0.4742], ["Ga", 0.6009, 0.9639, 0.7292], ["O", 0.3934, 0.8657, 0.4646], ["O", 0.8952, 0.7895, 0.5761], ["Al", 0.7836, 0.7872, 0.6155], ["O", 0.9488, 0.5564, 0.5816], ["O", 0.3175, 0.4552, 0.7795], ["O", 0.7338, 0.5335, 0.7372], ["Ga", 0.0789, 0.4582, 0.5946], ["O", 0.256, 0.1186, 0.6027], ["O", 0.1372, 0.8116, 0.6202], ["Ga", 0.6181, 0.9974, 0.8395], ["Al", 0.6956, 0.7521, 0.8597], ["O", 0.3029, 0.6943, 0.8361], ["Ga", 0.0063, 0.7068, 0.6114], ["O", 0.4001, 0.7025, 0.7552], ["O", 0.6218, 0.1378, 0.8706], ["Ga", 0.8371, 0.5929, 0.6941], ["O", 0.3422, 0.2164, 0.8265], ["O", 0.1863, 0.5054, 0.5505], ["O", 0.3156, 0.6941, 0.6659], ["O", 0.5828, 0.5668, 0.7899], ["Ga", 0.0998, 0.969, 0.9006], ["Ga", 0.8189, 0.9237, 0.9185], ["Al", 0.1123, 0.0611, 0.6997], ["O", 0.9789, 0.5281, 0.8941], ["O", 0.9698, 0.5049, 0.7077], ["Al", 0.9673, 0.1922, 0.9012], ["O", 0.1221, 0.2079, 0.6796], ["O", 0.0935, 0.0214, 0.4859], ["O", 0.5341, 0.3598, 0.7843], ["O", 0.6319, 0.6477, 0.9869], ["O", 0.7194, 0.431, 0.8342], ["Ga", 0.9206, 0.7584, 0.5158], ["O", 0.9424, 0.0234, 0.9043], ["Al", 0.9786, 0.6824, 0.9088], ["Al", 0.6412, 0.3554, 0.5625], ["Ga", 0.7077, 0.6408, 0.9361], ["O", 0.1158, 0.5877, 0.6306], ["Al", 0.354, 0.9671, 0.8791], ["O", 0.2293, 0.2156, 0.513], ["O", 0.2098, 0.9152, 0.9426], ["O", 0.151, 0.3125, 0.599], ["Ga", 0.0394, 0.3581, 0.6891], ["O", 0.3556, 0.1197, 0.9005], ["Ga", 0.3522, 0.5084, 0.5653], ["O", 0.3895, 0.8218, 0.8978], ["O", 0.1771, 0.571, 0.7353], ["Al", 0.385, 0.2596, 0.5228], ["O", 0.0086, 0.0066, 0.66], ["Al", 0.4471, 0.6994, 0.8678], ["O", 0.8136, 0.2521, 0.9059], ["Al", 0.7601, 0.5405, 0.7941], ["O", 0.7227, 0.9035, 0.8684], ["Ga", 0.3844, 0.4302, 0.9002], ["Ga", 0.4826, 0.2412, 0.6082], ["O", 0.4549, 0.5395, 0.8638], ["O", 0.9015, 0.3774, 0.4804], ["O", 0.5799, 0.242, 0.9502], ["O", 0.7589, 0.1883, 0.5032], ["O", 0.8995, 0.4658, 0.7909], ["O", 0.8766, 0.7103, 0.6516], ["Al", 0.5593, 0.4396, 0.8341], ["O", 0.997, 0.3011, 0.9441], ["O", 0.6762, 0.5142, 0.5569], ["O", 0.2893, 0.9175, 0.5385], ["O", 0.7298, 0.5303, 0.6481], ["O", 0.8026, 0.3479, 0.5696], ["Al", 0.3635, 0.7874, 0.5175], ["O", 0.0916, 0.3548, 0.7471], ["O", 0.5134, 0.7672, 0.5303], ["O", 0.2659, 0.6958, 0.4868], ["Al", 0.0318, 0.4982, 0.7624], ["O", 0.5883, 0.3635, 0.6163], ["O", 0.1286, 0.774, 0.7847], ["Ga", 0.8525, 0.3259, 0.8193], ["O", 0.7486, 0.751, 0.5044], ["Ga", 0.4092, 0.9872, 0.6665], ["Ga", 0.6675, 0.0511, 0.6032], ["Al", 0.6837, 0.1742, 0.9205], ["Ga", 0.8003, 0.5078, 0.5953], ["O", 0.8395, 0.1901, 0.7915], ["O", 0.2159, 0.4128, 0.6776], ["O", 0.314, 0.6907, 0.5666], ["O", 0.2282, 0.3808, 0.8817], ["O", 0.7229, 0.0381, 0.9459], ["O", 0.4907, 0.3304, 0.8703], ["O", 0.0561, 0.7923, 0.8799], ["Ga", 0.2607, 0.6155, 0.7861], ["O", 0.767, 0.021, 0.7164], ["Ga", 0.5555, 0.6249, 0.5619], ["O", 0.8007, 0.1383, 0.6303], ["Al", 0.4617, 0.2425, 0.7033], ["Al", 0.2874, 0.7616, 0.6146], ["O", 0.5253, 0.5849, 0.6966], ["O", 0.6509, 0.0242, 0.7835], ["Ga", 0.1469, 0.6405, 0.5194], ["O", 0.9039, 0.8575, 0.4666], ["Ga", 0.1351, 0.1811, 0.5586], ["O", 0.5471, 0.7748, 0.8312], ["Al", 0.5692, 0.4863, 0.6514], ["O", 0.8668, 0.9153, 0.7872], ["O", 0.4713, 0.5599, 0.6088], ["O", 0.5026, 0.0702, 0.6208], ["Ga", 0.1731, 0.7958, 0.8391], ["Ga", 0.8862, 0.4048, 0.9218], ["O", 0.6304, 0.1926, 0.5736], ["O", 0.3676, 0.8953, 0.6168], ["O", 0.1141, 0.1147, 0.9756], ["O", 0.5926, 0.0875, 0.467], ["O", 0.5011, 0.0891, 0.7072], ["O", 0.4594, 0.5357, 0.5204], ["O", 0.4589, 0.0127, 0.8422], ["O", 0.8226, 0.7309, 0.9051], ["Al", 0.5376, 0.716, 0.7811], ["O", 0.2139, 0.9462, 0.8563], ["O", 0.5531, 0.3701, 0.6988], ["Ga", 0.3733, 0.018, 0.5753], ["O", 0.0808, 0.7903, 0.5316], ["O", 0.9012, 0.732, 0.7383], ["O", 0.0839, 0.0207, 0.5707], ["O", 0.9774, 0.3186, 0.8586], ["O", 0.6022, 0.6798, 0.8962], ["O", 0.3839, 0.4046, 0.9589], ["O", 0.975, 0.2238, 0.5547], ["O", 0.558, 0.3146, 0.5158], ["O", 0.3421, 0.2719, 0.7377], ["O", 0.9999, 0.6137, 0.4941], ["Al", 0.2333, 0.2506, 0.6409], ["Al", 0.4677, 0.1723, 0.8633], ["Ga", 0.2014, 0.5812, 0.6783], ["O", 0.0507, 0.0034, 0.744], ["Ga", 0.2398, 0.2152, 0.8736], ["Ga", 0.1417, 0.9762, 0.6231], ["O", 0.7414, 0.9255, 0.6353], ["O", 0.6439, 0.8018, 0.752], ["O", 0.3833, 0.2497, 0.6553], ["O", 0.4455, 0.1162, 0.5353], ["Al", 0.5798, 0.4781, 0.7392], ["O", 0.7784, 0.4972, 0.951], ["Al", 0.3096, 0.7864, 0.9453], ["O", 0.2916, 0.6309, 0.9434], ["O", 0.4906, 0.8654, 0.6951], ["O", 0.8585, 0.8756, 0.9754], ["Ga", 0.8484, 0.0169, 0.6662]]}, "definitions": "The barrier for holes is the channel's valence edge less the insulator's, and that for electrons is the insulator's conduction edge less the channel's. By our own rule, the glass's valence edge passes over one filled level for every 20 anions, which in oxides usually puts it 0.2 to 0.7 eV under the highest, and with nitrogen can put it further. Its conduction edge passes over up to as many empty levels that are spread over fewer than ten atoms.", "run_times": ["r²SCAN and HSE06 on the channel's crystal in our DFT code (8 atoms): 46 s on 16 vCPUs (Intel Xeon).", "melt, quench and vibrations of the glass with PET-MAD, 6 runs (125 atoms): 2,563 to 3,198 s each on 4 vCPUs (AMD EPYC).", "r²SCAN relaxation of the glass in our DFT code, 6 runs (125 atoms): 83 to 258 s each on 16 vCPUs (AMD EPYC).", "levels of the glass in our DFT code, once with HSE06 and twice with dielectric-dependent PBE0, 6 runs (125 atoms): 264 to 330 s each on 16 vCPUs (AMD EPYC).", "melt and quench of the insulator on the channel with PET-MAD, 10 runs (255 atoms): 643 to 1,716 s each on 16 vCPUs (AMD EPYC, Intel Xeon).", "r²SCAN relaxation of the stack in our DFT code, 10 runs (255 atoms): 198 to 668 s each on 16 vCPUs (AMD EPYC, Intel Xeon)."]}